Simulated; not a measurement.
{"series": "Guests in CoSi, on the Si site", "what_changes": "the guest", "about": "These values are gathered from the members' own records, and the series may have further members that aren't given here. A pair of members is compared in the methods that have both. The methods disagree on it if two put it in opposite orders, each by more than any stated margin, and it's otherwise too close to tell if one is within that margin. Signs are counted likewise. A percentage is null where the mean size is within the margin. Agreement between methods doesn't show that they're right.", "quantities": [{"quantity": "the solution energy from the guest's element, with the replaced atom going to its own pure element, in eV", "methods_and_checks": ["The other methods are single points. These solution energies haven't been checked against measurements."], "members": [{"member": "Li"}, {"member": "Be"}, {"member": "Na"}, {"member": "Mg"}, {"member": "Al"}, {"member": "K"}, {"member": "Ca"}, {"member": "Sc"}, {"member": "Ti"}, {"member": "V"}, {"member": "Mn"}, {"member": "Fe"}, {"member": "Ni"}, {"member": "Cu"}, {"member": "Zn"}, {"member": "Ga"}, {"member": "Ge"}, {"member": "Y"}, {"member": "Zr"}, {"member": "Nb"}, {"member": "Mo"}, {"member": "Ru"}, {"member": "Rh"}, {"member": "Pd"}, {"member": "Ag"}, {"member": "Cd"}, {"member": "In"}, {"member": "Sn"}, {"member": "Sb"}, {"member": "La"}, {"member": "Hf"}, {"member": "Ta"}, {"member": "W"}, {"member": "Re"}, {"member": "Os"}, {"member": "Ir"}, {"member": "Pt"}, {"member": "Au"}, {"member": "Bi"}]}, {"quantity": "the migration barrier of the guest and a vacancy as a pair, along the easiest direction, in eV", "methods_and_checks": ["The other methods are single points. In compounds, activation energies were on average 51% off the measured ones, and 9 of 10 were too high. That misses our mark for the values."], "members": [{"member": "Li"}, {"member": "Be"}, {"member": "Na"}, {"member": "Mg"}, {"member": "Al"}, {"member": "Si (the host's own)"}, {"member": "K"}, {"member": "Ca"}, {"member": "Ni"}, {"member": "Cu"}, {"member": "Zn"}, {"member": "Ga"}, {"member": "Ge"}, {"member": "Rh"}, {"member": "Pd"}, {"member": "Ag"}, {"member": "Cd"}, {"member": "In"}, {"member": "Sn"}, {"member": "Sb"}, {"member": "La"}, {"member": "Ir"}, {"member": "Pt"}, {"member": "Au"}, {"member": "Bi"}]}, {"quantity": "the activation energy at a fixed concentration of vacancies, in eV", "methods_and_checks": ["The other methods are single points. In compounds, activation energies were on average 51% off the measured ones, and 9 of 10 were too high. That misses our mark for the values."]}, {"quantity": "the binding energy of the lowest pair of the guest and a vacancy, positive where they attract, in eV", "methods_and_checks": ["The other methods are single points. In compounds, activation energies were on average 51% off the measured ones, and 9 of 10 were too high. That misses our mark for the values."]}]}